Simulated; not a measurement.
{"formula": "La6Si7Br3", "space_group": "Pmmn", "property": "surface energy and work function", "of": {"face": "(0 1 0)", "termination": "La, with Br at 0.89 Å beneath it as cut"}, "method": {"name": "r²SCAN on a slab", "program": "dft", "known_error": "In our r²SCAN tests, work functions were 0.2 eV too low on average and up to 0.7 (37 faces of 16 crystals), and five elements' mean surface energies within 21% of measurement; compounds' are untested."}, "notes": ["The surface stress is rough: in our test on one face of a metal, it went from 0.8 to 1.9 N/m with the mesh and the thickness.", "The cut parts a slightly buckled plane of atoms, and a face that ends in the whole plane can have very different values.", "The cut breaks 12.1 La–Si (3.13 to 3.20 Å), 8.1 La–Br (3.16 to 3.25 Å) and 4.0 La–La (4.00 Å) bonds per nm², for the two new faces together.", "The slab is bare and stoichiometric. A learned potential (PET-OMat) chose its cut and starting positions, from which r²SCAN relaxed it. A reconstruction may have been missed, and no other thickness was tried."], "structure": {"origin_choice": 2, "cell": {"a": 4.154, "b": 16.99, "c": 11.913}, "sites": [["La", "2a", 0.25, 0.25, 0.1568], ["La", "2b", 0.25, 0.75, 0.1416], ["La", "4e", 0.25, 0.5056, 0.1434], ["La", "4e", 0.25, 0.631, 0.4341], ["Si", "2a", 0.25, 0.25, 0.6544], ["Si", "4e", 0.25, 0.1263, 0.7556], ["Si", "4e", 0.25, 0.1255, 0.9582], ["Si", "4e", 0.25, 0.6269, 0.9356], ["Br", "2b", 0.25, 0.75, 0.6382], ["Br", "4e", 0.25, 0.0578, 0.3928]], "relaxed_in": "r²SCAN", "starting_structure": "a calculated one from the Materials Project", "slab": {"atoms": 32, "thickness_A": 17.0, "surface_cell": {"a": 4.15, "b": 11.91, "gamma": 90.0}}}, "values": {"surface_energy_J_per_m2": 0.89, "work_function_eV": 2.42, "tensile_surface_stress_averaged_over_directions_N_per_m": 0.1, "outer_atoms_move_out_from_slab_middle_A": {"La": -0.21}}, "ground_state": {"method": "r²SCAN", "program": "dft", "energy_above_hull_meV_per_atom": 0, "magnetic_order": "none"}, "run_times": {"this_property": ["The learned potential PET-OMat, first guess at the structure, which DFT may not use (32 atoms): 6 s on 4 vCPUs (Intel Xeon).", "The learned potential PET-OMat, screening and relaxations of candidate slabs, 4 runs: from 38 s (at most 112 atoms, 1 face) to 6.0 min (at most 112 atoms, 12 faces) on 16 vCPUs, summing to 10 min.", "r²SCAN relaxation in a fixed cell, 4 runs (cell with vacuum): from 51 s (32 atoms, 27 k-points, 6 steps) to 2.2 min (64 atoms, 18 k-points, 5 steps) on 16 vCPUs (AMD EPYC), summing to 5.8 min.", "r²SCAN single point, 7 runs: from 30 s (32 atoms, 70 k-points, cell with vacuum) to 1.8 min (64 atoms, 42 k-points, cell with vacuum) on 16 vCPUs (AMD EPYC), summing to 7.9 min.", "Together these used 6.4 vCPU-hours.", "These runs were for 4 cuts of its faces together."]}}